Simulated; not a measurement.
{"formula": "Si2BP", "space_group": "I-42d", "property": "piezoelectric response", "method": {"name": "r²SCAN, from the Berry phases and stresses of strained cells, the Born charges and the vibrations at Γ, at 0 K", "program": "dft", "known_error": "In our tests of r²SCAN on three crystals like wurtzite, d₃₃ was 2 to 20% from the measured one, and a soft crystal's coefficients, or those whose electrons' and atoms' parts largely cancel, can be much further off."}, "notes": ["The coefficients are the independent ones of one domain, in Voigt's notation, with x along a and y in the plane of a and b. e is for a held strain, and d for a free crystal."], "caution": "Some of these results are doubtful; see the notes after them.", "values": {"largest_longitudinal_e_C_per_m2": 0.23, "largest_longitudinal_d_pC_per_N": 0.9, "largest_shear_d_pC_per_N": 1.8, "size_of_hydrostatic_d_pC_per_N": 0.0, "largest_longitudinal_g_mV_m_per_N": 8.9, "largest_thickness_coupling_k2_percent": 0.2, "largest_shear_thickness_coupling_k2_percent": 0.3, "largest_clamped_film_e31f_C_per_m2": 0.22, "largest_harvesting_figure_GPa": 0.5, "e_C_per_m2": {"e14": 0.19, "e36": 0.22}, "d_pC_per_N": {"d14": 1.5, "d36": 1.8}, "elastic_constants_GPa": {"C11": 235, "C12": 71.9, "C13": 71.3, "C33": 233, "C44": 125, "C66": 126}}, "structure": {"cell": {"a": 4.966, "c": 9.861}, "sites": [["Si", "8d", 0.2011, 0.25, 0.125], ["B", "4a", 0, 0, 0], ["P", "4b", 0, 0, 0.5]], "relaxed_in": "r²SCAN", "starting_structure": "a calculated one from the Alexandria database"}, "ground_state": {"method": "r²SCAN", "program": "dft", "energy_above_hull_meV_per_atom": 38, "magnetic_order": "none"}, "notes_on_the_results": {"notes": ["The longitudinal e is largest in size along (x, y, z) = (0.58, 0.58, 0.58), at +0.23 C/m². Of that, +0.76 comes from the electrons with the atoms held, and −0.53 from the atoms' shifts.", "A plate's most nearly longitudinal thickness vibration has a coupling k² of up to 0.2%, with the plate's normal along (x, y, z) = (0.57, 0.57, 0.59). Along it, the static permittivity with the cell held is 11.8, and the stiffness against stretching is 293 GPa. A shear thickness vibration's k² is up to 0.3%, with the normal along (x, y, z) = (0.70, 0.00, 0.71). Its motion is along (x, y, z) = (0.00, 1.00, 0.00), with an e of 0.21 C/m² in size and a stiffness at zero field of 126 GPa. The static permittivity along that normal is 11.7.", "In a film that its substrate holds in the plane, the transverse coefficient e₃₁,f, which is the charge on its faces for a stretch in the plane, is up to 0.22 C/m² in size, with the film's normal along c. With that normal, e₃₁,f is −0.22 C/m² for a stretch along (x, y, z) = (0.71, −0.71, 0.00), against +0.22 for one across that. Of the −0.22, −0.65 comes from the electrons with the atoms held, and +0.43 from the atoms' shifts, to which the vibration at 764 cm⁻¹ (76% B and 24% Si, by kinetic energy) gives +0.31. The harvesting figure e₃₁,f²/ε is up to 0.5 GPa, with the normal along c, where the film's relative permittivity is 11.2.", "In size, the largest longitudinal d is 0.9 pC/N, along (x, y, z) = (0.58, 0.58, 0.58). The largest voltage coefficient g of a plate with electrodes on its faces, which is d over the free crystal's permittivity, both along its normal, is 8.9 mV m/N, along (x, y, z) = (0.57, 0.57, 0.59). The largest shear coefficient of any cut is 1.8 pC/N in size, with the field along c, and the shear in the plane normal to the field. The crystal isn't polar, so an equal pressure on all sides gives no polarisation.", "The electrons' and the atoms' parts largely cancel, so e and the figures that follow from it are rough.", "The remaining notes are on the crystal's structure and ground state.", "At its size, the gap in r²SCAN is typically 20 to 40% too narrow, by our tests, and can be under half the real one."]}, "run_times": {"this_property": ["r²SCAN DFPT Γ-point phonons, permittivity and Born charges with their ground state (8 atoms, 400 k-points, further k-points of its own for the field's response): 25 s on 16 vCPUs (AMD EPYC).", "r²SCAN single point with Berry-phase polarisation, 3 runs (8 atoms, 9×9×9 k-mesh): 23 to 30 s each on 4 vCPUs (AMD EPYC), summing to 82 s.", "r²SCAN single point with Berry-phase polarisation, 2 runs (8 atoms, 9×9×9 k-mesh): 14 to 24 s each on 16 vCPUs (AMD EPYC).", "Together these used 22 vCPU-minutes."]}}